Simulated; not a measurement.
{"step": "Ru(C6H6)(chd)* → Ru(C6H6)* + chd*", "abbreviations": {"chd": "1,3-cyclohexadiene, C6H8", "C6H6": "benzene, C6H6"}, "face": "RuAl(100)", "about": "Part of a network of reactions for the thermal atomic layer deposition of RuAl on itself. The slab was cut from the crystal at rev-vdW-DF2's lattice (a = 2.993 Å), and is 8.8 Å thick, with its lowest 57% of atoms held and Al outermost. In rev-vdW-DF2 it had the lowest surface energy of 8 endings of 5 low-index faces that aren't polar, each in its smallest cell, at chemical potentials midway between those of the film's equilibria with its two neighbouring solids. In rev-vdW-DF2's tests of this slab with Cl, CO and an adatom, a finer k-mesh than the energies' moved an energy of adsorption by up to 0.02 eV (0.9%), a wider cell (where the site was the same) by 0.02 eV (0.9%), and more held layers by 0.02 eV (1.2%), where the percentages are of those energies' mean size.", "method": "Plane-wave PAW DFT in our DFT code. rev-vdW-DF2 made the structures and vibrations, from starts that learned potentials proposed, and r²SCAN+rVV10, optB88-vdW and RPBE are single points on those structures. optB88-vdW is close kin to rev-vdW-DF2, so their agreement shows little. RPBE has no dispersion, so it binds large fragments too weakly, to the slab and to each other. A star marks what is adsorbed. Energies are electronic, with no zero-point energy unless they say so. PET-MAD ran with D3 dispersion. The slab is Al72Ru54, with its lowest 72 atoms held, in a cell of 1.61 nm² by 30 Å, with a dipole correction. Its k-mesh is 2×2 shifted for structures and 3×3 for energies, which are extrapolated from a Gaussian smearing of 0.2 eV. Each energy had a search for lower electronic states. rev-vdW-DF2's also tested for a magnet, and the other methods have spin only where it found one. In a bond or a structure the slab's atoms are marked (s) and the layer's (l), and z is from the slab's highest atom under the layer alone. Atoms count as bonded within 1.22 times the sum of their covalent radii plus 0.1 Å, and hollows of different stacking aren't told apart. Wavenumbers are with the slab held still, so by the reduced mass the stretch of a bond to one of its atoms is too low, by up to about half where that atom is much the lighter. The layer is held still too, so the stretch of a heavy atom's bond to one of its light atoms can be several times too low. The layer's copies are spectators, and whatever the equation names is added to them. Every structure has that same count, which stay whole on the slab but are arranged anew, and its energy is taken against the layer alone, as its own search arranged it, which needn't be the lowest way. What is added can squeeze the spectators into the rest of a small cell, which can cost more than on a wide face at this coverage. Only a metal atom that is added, bare or in a complex, may bond to spectators, and not if one of its ligands is their like. Any other bond to one counts as another species, and so as another step. Whether such a layer would form, or last at a process's temperature, isn't tested here. Each reactant and product is at its lowest found, in a cell of its own with the whole layer. But Ru(C6H6)(chd)* was sought by landing the free molecule, so a lower form may lie behind a barrier. A path may pass through such a form, and the values still count from the given one.", "the_layer_alone_in_rev-vdW-DF2": {"copies_by_their_bonds": {"H to 1 Ru": 15, "H to 1 Al": 11}}, "search": "The learned potential PET-MAD began 64 scans, tried tops in 224 further arrangements of the spectators, and refined the lowest. DFT tried 3 of its lowest paths, and a lower one may exist. Moves between sites, of the spectators too, are taken to be faster than the step.", "known_errors": ["Against 15 barriers of small molecules on Ru, Rh, Ir and NiAl, derived from measurements (three are those of functionals that match molecular beams, one of them RPBE), the mean absolute error was 0.41 eV (46% of the mean size) in rev-vdW-DF2, 0.50 (55%) in r²SCAN+rVV10, 0.35 (39%) in optB88-vdW and 0.16 (18%) in RPBE. On average rev-vdW-DF2 put the 7 from the gas 0.56 eV (77%) too low, the 5 splittings on the surface 0.29 eV (31%) too low and the 3 recombinations 0.28 eV (22%) too high. In rev-vdW-DF2, 29 differences between them of over 0.2 eV (0.87 on average) were 58% off, and 86% had the right sign. So rev-vdW-DF2 missed our pass mark (0.2 eV and 25%, with differences under 50% off and 85% right in sign). RPBE met it. Trends between faces are barely tested. No measured case had a halogen, a precursor or a large ligand, or was on Mo or a silicide.", "In all 26 whole reactions that were checked against tabulated enthalpies (of metal halides, carbonyls and RuO₄), all four methods put the way from the gaseous precursor to the film too far uphill, by a mean 1.6 to 1.9 eV a molecule (47% to 57% of the mean size). Their spread doesn't show this error, and how it's shared among the steps is unknown.", "That check is of clean faces. Among spectators only two values were checked, water's binding among O on Ru and CO's barrier to burning among O on Rh (with 0.44 of a layer, against the measured 0.5), and the mean absolute error was 0.18 eV (20% of the mean size) in rev-vdW-DF2, 0.33 (37%) in r²SCAN+rVV10, 0.18 (21%) in optB88-vdW and 0.27 (30%) in RPBE. These are too few for a pass.", "A lower arrangement may exist. A fragment that is no step's reactant has seldom had such a start.", "Of 161 random states and tops on covered faces, a search twice as long from another seed found one lower by over 0.1 eV for 29 (18%), by 1.12 eV at most, and only a higher one for 25. It found one for 1 of the 2 that had none.", "In 14 random cases with no spin in the narrower cells, VASP's r²SCAN+rVV10 gave the saddles' heights over their two ends within 0.008 eV of this program's on average (1.0% of their mean size), and 0.04 eV at worst."], "outcome": "On the lowest proposed path DFT couldn't converge this step's saddle, so the barrier is only an estimate, which may be too high or too low. The top is no stationary point: DFT relaxed it with its reacting coordinates held where PET-MAD's path was highest, and with springs on any other bond within the adsorbate that was about to part. Its distances from the slab were held too, as a first relaxation slid away from that point or was otherwise unsound. ", "in_rev-vdW-DF2": {"apart": {"Ru(C6H6)(chd)*": "C to 1 Al (×4)"}, "at_the_top": {"bonds_to_the_slab_Å": {"C4–Al(s)": [2.25], "C6–Al(s)": [2.05], "C16–Al(s)": [1.99], "C18–Al(s)": [2.48], "C20–Al(s)": [2.28], "C22–Al(s)": [2.22], "C26–Al(s)": [2.05]}, "own_bonds_Å": {"C2–C4": 1.44, "C4–C6": 1.53, "C6–C8": 1.56, "C8–C11": 1.54, "C2–C14": 1.38, "C11–C14": 1.51, "Ru1–C18": 2.0, "C16–C18": 1.48, "Ru1–C20": 1.99, "C18–C20": 1.49, "Ru1–C22": 2.23, "C20–C22": 1.49, "Ru1–C24": 2.11, "C22–C24": 1.5, "C16–C26": 1.55, "C24–C26": 1.49}, "bader_charge_e": -2.45, "bader_charges_e": {"Ru1": 0.52, "C2": -0.02, "C4": -0.49, "C6": -0.58, "C8": 0.04, "C11": 0.03, "C14": -0.12, "C16": -0.55, "C18": -0.18, "C20": -0.42, "C22": -0.47, "C24": -0.09, "C26": -0.54}, "work_function_eV": {"the_layer_alone": 5.49, "with_it": 4.64}, "moment_of_the_cell_μB": 0.32, "wavenumbers_cm-1": "156i 74i 69 72 109 142 163 169 179 190 212 237 259 359 385 413 424 478 492 508 529 551 553 574 611 662 675 746 780 801 810 818 850 863 872 892 902 913 923 934 946 971 977 1000 1023 1025 1051 1057 1076 1102 1129 1155 1180 1205 1248 1250 1274 1278 1291 1294 1319 1321 1326 1380 1408 1440 1475 2741 2824 2835 2883 2896 2930 2935 2958 2989 2993 3013 3015 3044 3069", "to_the_nearest_spectators_Å": ["H21–H(l) 1.99", "H5–H(l) 2.06", "H9–H(l) 2.24"], "structure_Å": "Ru1 0.00 0.00 3.64; C2 -1.03 3.49 3.17; H3 -0.20 4.20 3.28; C4 -1.95 3.72 2.09; H5 -2.22 4.80 2.06; C6 -3.18 2.81 1.96; H7 -4.07 3.44 2.15; C8 -3.25 1.59 2.92; H9 -2.97 0.66 2.39; H10 -4.30 1.42 3.18; C11 -2.42 1.66 4.22; H12 -2.21 0.61 4.55; H13 -3.02 2.08 5.04; C14 -1.15 2.48 4.11; H15 -0.51 2.54 5.00; C16 1.05 1.51 1.60; H17 1.17 2.41 2.23; C18 -0.28 0.93 1.89; H19 -1.13 1.61 1.79; C20 -0.63 -0.52 1.82; H21 -1.66 -0.91 1.82; C22 0.53 -1.44 2.02; H23 0.29 -2.45 2.39; C24 1.69 -0.67 2.57; H25 2.44 -1.29 3.09; C26 2.20 0.50 1.80; H27 3.04 0.97 2.34; Al(s) -1.34 4.18 -0.02; Al(s) -3.36 2.32 -0.03; Al(s) 0.83 2.17 -0.27; Al(s) -1.20 0.16 -0.28; Al(s) 0.78 -1.90 -0.13; Al(s) 2.84 0.15 -0.12; H(l) -3.33 -1.96 1.54; H(l) -3.50 6.33 1.54; H(l) -3.39 0.14 0.26"}}, "notes": ["On the clean face's lowest proposed path DFT found no saddle, as it only rises towards the products, so there is no top to compare.", "Ru(C6H6)(chd)* is bound differently on the clean face (no bond to the slab), so the two faces' values are of unlike states."], "run_times": ["a search for a fragment's layers with the learned potential PET-MAD (164 atoms): 2,407 s on 16 vCPUs (Intel Xeon).", "anneals by molecular dynamics, and relaxations with a learned potential, and not DFT (152 atoms): 103 s on one shared H100.", "relaxations with a learned potential, and not DFT (152 atoms): 1 s on one shared H100.", "rev-vdW-DF2 relaxation of a slab in our DFT code, 4 runs (152 atoms): 57 to 400 s each on 16 vCPUs (AMD EPYC, Intel Xeon).", "rev-vdW-DF2 single point on a slab in our DFT code, with a search for lower electronic states, 3 runs (152 atoms): 43 to 366 s each on 16 vCPUs (AMD EPYC, Intel Xeon).", "a search for a fragment's poses with the learned potential PET-MAD (153 atoms): 1,210 s on 16 vCPUs (AMD EPYC).", "a search for a step's saddles with the learned potential PET-MAD, 2 runs (153 to 179 atoms): 7,518 to 7,639 s each on 16 vCPUs (AMD EPYC).", "a search for a fragment's poses among spectators with the learned potential PET-MAD (179 atoms): 682 s on 16 vCPUs (AMD EPYC).", "rev-vdW-DF2 search for a saddle and its ends in our DFT code, with the learned potential PET-MAD choosing the steps (179 atoms): 20,976 s on 16 vCPUs (Intel Xeon).", "r²SCAN+rVV10 single point on a slab in our DFT code, with a search for lower electronic states (152 atoms): 619 s on 16 vCPUs (Intel Xeon).", "optB88-vdW single point on a slab in our DFT code, with a search for lower electronic states (152 atoms): 168 s on 16 vCPUs (Intel Xeon).", "RPBE single point on a slab in our DFT code, with a search for lower electronic states (152 atoms): 95 s on 16 vCPUs (Intel Xeon).", "rev-vdW-DF2 relaxation of a held top in our DFT code, with the learned potential PET-MAD choosing the steps (179 atoms): 313 s on 16 vCPUs (AMD EPYC).", "rev-vdW-DF2 single point on a slab in our DFT code, with a search for lower electronic states (179 atoms): 317 s on 32 vCPUs (Intel Xeon).", "r²SCAN+rVV10 single point on a slab in our DFT code, with a search for lower electronic states (179 atoms): 284 s on 32 vCPUs (AMD EPYC).", "optB88-vdW single point on a slab in our DFT code, with a search for lower electronic states (179 atoms): 358 s on 32 vCPUs (Intel Xeon).", "RPBE single point on a slab in our DFT code, with a search for lower electronic states (179 atoms): 213 s on 32 vCPUs (Intel Xeon).", "rev-vdW-DF2 force constants of an adsorbate by finite differences in our DFT code, 5 runs (179 atoms): 2,151 to 4,447 s each on 16 vCPUs (AMD EPYC, Intel Xeon)."]}